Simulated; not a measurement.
{"formula": "BaPtBiSb", "space_group": "Cmcm", "property": "orbital make-up of the electronic states", "method": {"name": "r²SCAN+rVV10, with Löwdin's projections of the states", "program": "our DFT code", "known_error": "In our tests on 61 crystals, our DFT code and VASP agreed within 0.05 eV on a centre and 1 point on a share nine times in ten, but another choice of orbitals often changes a share by 10 to 60% of itself, and typically moves a centre by 0.1 eV, or by 0.3 for an early metal's d and 0.7 for a metal's p."}, "notes": ["Our DFT code projects the states on free atoms' orbitals, made orthogonal by Löwdin's method, and our own script averages over energy, so counts and shares are approximate.", "A shell's centre is the mean energy of the middle 80% of its filled states, over all its element's atoms, and its marks are the means around their 10% and 90% points. Its count includes its share of the bonds, so a formally empty shell has one too.", "Energies are from the Fermi level, and states are counted down to −12 eV, or −17 for Ba 5p, Bi 6s, Bi 6p, Sb 5s and Sb 5p. A shell may have gaps between its marks, so its centre is a mean and needn't be a level. Weight in a distant band can pull a mark far out, and the centre too.", "Densities of states are of both spins, and are converged to about 5%, except beside narrow peaks and in dips. Those at the Fermi level are averaged over about 0.1 eV, so beside a steep edge they take in its tail.", "The rest of the states lies in shells that aren't named, such as most elements' outer s, or in no orbital, as between the atoms. Most metals' empty p shells aren't projected on, so their neighbours' counts and shares take in part of that weight.", "The empty d shell of Ba is projected on for the shares, and not for the counts.", "The d shell of Ba is wide enough to take in part of the neighbours' states, so its weight at the Fermi level can be too high.", "These states are calculated without spin–orbit coupling, which would split Ba 5p, Bi 6p, Pt 5d and Sb 5p."], "values": {"filled_shells": {"Ba 5p": {"electrons_per_atom": 6.0, "centre_eV": -13.99, "lower_mark_eV": -14.2, "upper_mark_eV": -13.4}, "Pt 5d": {"electrons_per_atom": 9.1, "centre_eV": -3.65, "lower_mark_eV": -5.2, "upper_mark_eV": -1.9}, "Bi 6s": {"electrons_per_atom": 1.8, "centre_eV": -11.05, "lower_mark_eV": -12.6, "upper_mark_eV": -7.2}, "Bi 6p": {"electrons_per_atom": 3.8, "centre_eV": -2.62, "lower_mark_eV": -5.8, "upper_mark_eV": -0.7}, "Sb 5s": {"electrons_per_atom": 1.7, "centre_eV": -9.73, "lower_mark_eV": -11.4, "upper_mark_eV": -3.0}, "Sb 5p": {"electrons_per_atom": 3.6, "centre_eV": -3.66, "lower_mark_eV": -6.7, "upper_mark_eV": -0.9}}, "states_at_the_fermi_level_per_eV_per_atom": 0.35, "mean_states_per_eV_per_atom_in_ranges_from_the_fermi_level": {"−1.5 to 0 eV": 0.47, "−0.3 to 0 eV": 0.37, "0 to 0.3 eV": 0.33, "0 to 1.5 eV": 0.42}, "shares_at_the_fermi_level_percent": {"Bi 6p": 30, "Sb 5p": 22, "Pt 5d": 17, "Ba 5d": 16, "Sb 5s": 5, "Bi 6s": 2, "the rest": 8}, "states_at_the_fermi_level_per_eV_per_atom_of_its_element": {"Ba 5d": 0.22, "Pt 5d": 0.24, "Bi 6s": 0.03, "Bi 6p": 0.42, "Sb 5s": 0.066, "Sb 5p": 0.31}}, "structure": {"cell": {"a": 4.902, "b": 18.81, "c": 5.057}, "sites": [["Ba", "4c", 0, 0.1095, 0.25], ["Pt", "4c", 0, 0.3056, 0.25], ["Bi", "4c", 0, 0.4537, 0.25], ["Sb", "4c", 0, 0.7474, 0.25]], "relaxed_in": "r²SCAN+rVV10", "starting_structure": "a calculated one from the Open Quantum Materials Database"}, "ground_state": {"method": "r²SCAN+rVV10", "program": "our DFT code", "energy_above_hull_meV_per_atom": 0, "magnetic_order": "none"}, "notes_on_the_results": {"notes": ["Within 1.5 eV of the Fermi level the density of states, per eV and atom and averaged over about 0.1 eV, is highest (0.86) at the lower end of that range. Within 1.5 eV of the Fermi level it is lowest (0.32) at +0.25 eV."]}, "run_times": {"this_property": ["Our DFT code, r²SCAN+rVV10 single point with density of states, 2 runs (8 atoms, 448 k-points, 2,548-point k-mesh for the density of states): 44 to 52 s each on 16 vCPUs (AMD EPYC).", "Of these, the runs added for the analysis of the shells (methods run: r²SCAN+rVV10) used 14 vCPU-minutes.", "Of these, the runs added for the analysis of the Fermi level (methods run: r²SCAN+rVV10) used 12 vCPU-minutes.", "A calculation may also rest on runs that weren't added for it."]}}